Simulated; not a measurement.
{"stack_from_the_bottom_up": "Cu(111) | Al3-terminated Al2La(111)", "subject": "The electrical resistance and the adhesion of a clean, sharp join of two conductors, as at the floor of a via in a chip's wiring.", "series": ["Sharp joins with Cu(111) (what changes is the other conductor, and with it the match of the lattices)", "Sharp joins with Al3-terminated Al2La(111) (what changes is the other conductor, and with it the match of the lattices)"], "method": {"structure": "Plane-wave PAW r²SCAN in our DFT code, at 0 K, with a smooth cutoff centred on 450 eV and no spin–orbit coupling. The slab has 125 atoms and 87 Å², with vacuum beyond it and a dipole correction. Its crystals share one plane lattice, at which each bulk was relaxed along the normal. Each lead's outer planes keep that bulk's spacing, and the upper ones move as one block. The rest was relaxed with 12 k-points in the plane and 0.2 eV of Gaussian smearing, without spin.", "search": "The learned potentials PET-MAD-XS and PET-MAD proposed forms, in 855 relaxations and short anneals. Those varied each crystal's translation and twin, and the number of each lead's atoms at its face (by whole formula units), which come from or go to its bulk. The first, independent searches ended 0.00 and 0.04 J/m² over PET-MAD's lowest, and others went on from their forms, so a lower one may well exist. r²SCAN relaxed 6 forms, and the lowest that kept both leads' crystals whole is given, whose start PET-MAD had put 0.04 J/m² over its own. The faces, their terminations and orientation, and the repeat were chosen, and not searched. The interfaces were kept sharp, so mixing and reaction weren't tried.", "resistance": "Landauer transmission at zero bias between two semi-infinite perfect crystals, from plane-wave PAW DFT in our DFT code, in r²SCAN, PBEsol and LAK (the meta-GGA of Lebeda, Aschebrock and Kümmel), all on one structure. The junction's potential comes from a slab of 250 atoms, with about 15 Å or more of each crystal, k-points that span 38 Å or more, a Gaussian smearing of 0.1 eV and no search for lower electronic states. Each crystal's potential comes from a bulk run of its own. The plane waves fade out smoothly around 450 eV in r²SCAN, 360 eV in PBEsol and 570 eV in LAK. The conductance per area, G, is averaged over the electrons' energies at 300 K, with the atoms at rest, and is summed over 74 inequivalent k-points in r²SCAN, on a fixed mesh of 12×12. With G₁ and G₂ the perfect crystals' ballistic conductances, the specific resistance is 1/G − (1/G₁ + 1/G₂)/2, a formula that takes the arriving electrons' directions to be randomised. 1 fΩ m² is 10⁻¹⁵ Ω m².", "adhesion": "The work of adhesion parts two materials. A bare lead is left with a perfect, pure face, for which any atoms come from or go to its bulk. Each half keeps the stack's plane lattice, and was shaken and relaxed by r²SCAN, with no search for reconstructions. The energies are single points with 22 k-points and 0.15 eV of smearing, extrapolated to none, each with a search for lower electronic states, which tries other magnetic orders in r²SCAN only. PBEsol and RPBE use r²SCAN's structures, scaled evenly to their own mean volume of the two leads."}, "checks_and_errors": {"resistance": "This method missed its lab check. On sharp joins of 27 pairs of elemental metals, the main method differed from the resistances measured in cold, mostly sputtered multilayers by a factor of 1.8 on average, with 16 too high, and several off by over threefold. A magnet counted by a quarter of the sum of its two spins' resistances. Without the 4 pairs that mix most in those samples the mean factor was 1.6. Where two pairs' measurements differ by over 75%, it ordered them rightly 83% of the time. Through a layer of h-BN it was many orders of magnitude under the one measurement, whose transferred sheet may not have been in clean contact. We found no usable measurement for a conducting liner, a residue or a compound's join. As a second code, SIESTA with TBtrans repeated 88 of our smaller junctions in PBEsol, on the same structures and by the same formula. Of those, 53 had a liner or residue, and 81 were drawn at random. It gave no result on 2 more. It hadn't finished 2 more. Our DFT code's whole resistance differed from SIESTA's by a median 1.9%, and by at most 17%.", "adhesion": "Works of adhesion missed our lab check, on 12 similar pairs, nearly all with Cu. Clean cells at 0 K differed from the measurements, most of which were made hot, by 99% of their size on average (10 too high).", "our_tests_of_these_stacks": "In 12 stacks, longer leads with refined k-points moved the resistance by under 4%, but by 9% through graphene. In eight, denser k-points moved the work by under 1%. Relaxing 4 Å more of each lead moved the work by up to 3%, and the resistance by up to 4% in six joins and by 5, 9 and 21% through three crystalline films. In 12 joins drawn at random, a search of twice the effort from another seed found a form over 0.01 J/m² lower once, by 0.02 J/m². Another orientation can change both values far more. ", "limits": "A real join is often rough, mixed or contaminated. A small repeat has no widely spaced misfit dislocations, and fixes the crystals' orientation and strain."}, "layers_in_r²SCAN": {"lower Cu": {"crystal": "fcc", "surface_cells": 16, "principal_strains_in_the_plane_percent": [-0.7, -0.7], "strain_along_the_normal_percent": 0.5}, "upper Al2La": {"crystal": "C15", "surface_cells": 3, "principal_strains_in_the_plane_percent": [0.8, 0.8], "strain_along_the_normal_percent": -0.5, "least_angle_between_its_closest_rows_and_those_of_the_crystal_below_deg": 30}, "atoms_added_to_the_lower_and_the_upper_lead's_perfect_face": [0, 0]}, "resistance": {"by_method": {"r²SCAN": {"specific_resistance_fOhm_m2": 1.91, "conductance_per_fOhm_m2": 0.2859, "perfect_crystal's_ballistic_conductance_per_fOhm_m2": {"lower Cu": 1.11, "upper Al2La": 0.438}, "percent_of_channels_reflected": {"lower Cu": 74.3, "upper Al2La": 34.7}, "percent_that_must_reflect_for_want_of_a_channel_at_the_same_wavevector_of_this_cell": {"lower Cu": 61.0, "upper Al2La": 0.0}, "change_in_the_resistance_on_every_other_k_point_percent": 1.9}, "PBEsol": {"specific_resistance_fOhm_m2": 1.71, "conductance_per_fOhm_m2": 0.3092, "perfect_crystal's_ballistic_conductance_per_fOhm_m2": {"lower Cu": 1.11, "upper Al2La": 0.465}, "percent_of_channels_reflected": {"lower Cu": 72.2, "upper Al2La": 33.5}, "percent_that_must_reflect_for_want_of_a_channel_at_the_same_wavevector_of_this_cell": {"lower Cu": 58.0, "upper Al2La": 0.0}, "change_in_the_resistance_on_every_other_k_point_percent": 2.0}, "LAK": {"specific_resistance_fOhm_m2": 2.1, "conductance_per_fOhm_m2": 0.2679, "perfect_crystal's_ballistic_conductance_per_fOhm_m2": {"lower Cu": 1.11, "upper Al2La": 0.422}, "percent_of_channels_reflected": {"lower Cu": 75.9, "upper Al2La": 36.5}, "percent_that_must_reflect_for_want_of_a_channel_at_the_same_wavevector_of_this_cell": {"lower Cu": 63.0, "upper Al2La": 2.0}, "change_in_the_resistance_on_every_other_k_point_percent": 4.4}}, "range_across_methods_as_percent_of_their_mean": 20.4, "what_it_adds_to_a_via_of_10_by_10_nm_in_r²SCAN_ohm": 19.1, "specific_resistance_if_the_join_scattered_every_electron_at_random_from_r²SCAN's_leads_fOhm_m2": 1.59}, "adhesion": {"lower Cu | upper Al2La": {"work_of_adhesion_J_m2": {"r²SCAN": 2.51, "PBEsol": 2.65, "RPBE": 1.97}, "work_functions_of_the_parted_faces_in_r²SCAN_eV": {"lower half": 4.88, "upper half": 4.53}}}, "other_low_forms": [{"r²SCAN_energy_over_the_given_form_J_m2": 0.005, "atoms_added_to_the_lower_and_the_upper_lead's_perfect_face": [-3, 0], "r²SCAN_specific_resistance_fOhm_m2": 1.81}], "bonds_and_charges_in_r²SCAN": {"lower Cu | upper Al2La": {"spacing_of_the_two_first_layers_A": 2.04, "their_ranges_of_heights_A": [0.39, 0.09], "pairs_of_the_two_materials": {"Cu-Al": {"shortest_A": 2.35, "within_3.04_A": {"per_nm2": 32.1, "mean_A": 2.59}}, "Cu-La": {"shortest_A": 3.39}}, "atoms_at_the_interface": {"lower Cu": {"Cu": {"atoms": 16, "mean_bader_charge_e": -0.34}}, "upper Al2La": {"Al": {"atoms": 9, "mean_bader_charge_e": 0.23}}}}, "the leads' deeper relaxed planes": {"lower Cu": {"Cu": {"atoms": 32, "mean_bader_charge_e": 0.0}}, "upper Al2La": {"La": {"atoms": 6, "mean_bader_charge_e": 1.12}, "Al": {"atoms": 12, "mean_bader_charge_e": -0.5}}}, "net_bader_charge_e_per_nm2": {"lower Cu": -6.3, "upper Al2La": 6.3}}, "structure": {"about": "The relaxed slab. Its first 32 atoms and its next 18 are perfect crystal, which the lower and the upper lead continue.", "cell_A": [[10.0379, 0.0, 0.0], [-5.0189, 8.693, 0.0], [0.0, 0.0, 33.0]], "atoms_A": [["Cu", 5.019, 2.898, 8.575], ["Cu", 3.764, 5.071, 8.575], ["Cu", 2.509, 7.244, 8.575], ["Cu", 6.274, 0.724, 8.575], ["Cu", 7.528, 2.898, 8.575], ["Cu", 6.274, 5.071, 8.575], ["Cu", 5.019, 7.244, 8.575], ["Cu", 8.783, 0.724, 8.575], ["Cu", 0.0, 2.898, 8.575], ["Cu", -1.255, 5.071, 8.575], ["Cu", -2.509, 7.244, 8.575], ["Cu", 1.255, 0.724, 8.575], ["Cu", 2.509, 2.898, 8.575], ["Cu", 1.255, 5.071, 8.575], ["Cu", 0.0, 7.244, 8.575], ["Cu", 3.764, 0.724, 8.575], ["Cu", 3.764, 3.622, 6.5], ["Cu", 2.509, 5.795, 6.5], ["Cu", 1.255, 7.969, 6.5], ["Cu", 5.019, 1.449, 6.5], ["Cu", 6.274, 3.622, 6.5], ["Cu", 5.019, 5.795, 6.5], ["Cu", 3.764, 7.969, 6.5], ["Cu", 7.528, 1.449, 6.5], ["Cu", -1.255, 3.622, 6.5], ["Cu", -2.509, 5.795, 6.5], ["Cu", -3.764, 7.969, 6.5], ["Cu", 0.0, 1.449, 6.5], ["Cu", 1.255, 3.622, 6.5], ["Cu", 0.0, 5.795, 6.5], ["Cu", -1.255, 7.969, 6.5], ["Cu", 2.509, 1.449, 6.5], ["La", -1.008, 3.856, 23.127], ["La", 4.011, 6.753, 23.127], ["La", 4.011, 0.958, 23.127], ["Al", 5.684, 3.856, 23.717], ["Al", 0.665, 6.753, 23.717], ["Al", 0.665, 0.958, 23.717], ["La", 2.338, 3.856, 24.306], ["La", -2.681, 6.753, 24.306], ["La", 7.357, 0.958, 24.306], ["Al", 7.357, 3.856, 26.054], ["Al", 2.338, 6.753, 26.054], ["Al", 2.338, 0.958, 26.054], ["Al", 4.848, 5.304, 26.054], ["Al", -0.171, 8.202, 26.054], ["Al", -0.171, 2.407, 26.054], ["Al", 4.848, 2.407, 26.054], ["Al", -0.171, 5.304, 26.054], ["Al", 4.848, 8.202, 26.054], ["Cu", 8.831, 0.755, 14.837], ["Cu", 7.471, 2.95, 14.709], ["Cu", 6.31, 5.062, 14.979], ["Cu", 4.952, 7.308, 14.704], ["Cu", 1.369, 0.677, 15.036], ["Cu", -0.013, 2.815, 14.778], ["Cu", -1.119, 5.019, 14.664], ["Cu", -2.535, 7.149, 14.846], ["Cu", 3.808, 0.754, 14.804], ["Cu", 2.442, 2.972, 14.76], ["Cu", 1.301, 5.119, 14.848], ["Cu", -0.05, 7.292, 15.051], ["Cu", 6.407, 0.674, 14.707], ["Cu", 5.021, 2.835, 15.014], ["Cu", 3.913, 5.007, 14.658], ["Cu", 2.484, 7.167, 14.795], ["Cu", 7.552, 1.458, 12.675], ["Cu", 6.223, 3.642, 12.759], ["Cu", 5.059, 5.816, 12.678], ["Cu", 3.737, 7.98, 12.694], ["Cu", 0.035, 1.411, 12.746], ["Cu", -1.25, 3.597, 12.664], ["Cu", -2.5, 5.775, 12.728], ["Cu", -3.736, 7.971, 12.744], ["Cu", 2.511, 1.439, 12.757], ["Cu", 1.234, 3.63, 12.707], ["Cu", 0.042, 5.821, 12.713], ["Cu", -1.246, 7.952, 12.774], ["Cu", 5.04, 1.446, 12.736], ["Cu", 3.765, 3.581, 12.693], ["Cu", 2.535, 5.772, 12.7], ["Cu", 1.248, 7.94, 12.724], ["Cu", 6.272, 2.179, 10.648], ["Cu", 5.018, 4.344, 10.637], ["Cu", 3.769, 6.52, 10.635], ["Cu", 7.523, -0.002, 10.63], ["Cu", -1.24, 2.163, 10.627], ["Cu", -2.517, 4.343, 10.648], ["Cu", -3.751, 6.525, 10.636], ["Cu", 0.009, -0.005, 10.65], ["Cu", 1.26, 2.168, 10.653], ["Cu", 0.003, 4.351, 10.633], ["Cu", -1.25, 6.52, 10.655], ["Cu", 2.519, -0.002, 10.662], ["Cu", 3.765, 2.161, 10.646], ["Cu", 2.511, 4.34, 10.633], ["Cu", 1.263, 6.519, 10.633], ["Cu", 5.018, -0.005, 10.659], ["Al", 0.658, 3.862, 16.854], ["Al", 5.736, 6.743, 16.865], ["Al", 5.565, 0.965, 16.879], ["Al", -1.893, 5.333, 16.857], ["Al", 3.246, 8.177, 16.858], ["Al", 3.229, 2.315, 16.891], ["Al", 8.328, 2.385, 16.834], ["Al", 3.084, 5.393, 16.821], ["Al", -1.822, 8.236, 16.908], ["La", 5.694, 3.863, 18.28], ["La", 0.67, 6.752, 18.319], ["La", 0.678, 0.957, 18.341], ["Al", 2.349, 3.852, 19.047], ["Al", -2.673, 6.764, 19.094], ["Al", 7.353, 0.959, 19.037], ["La", -1.013, 3.856, 19.669], ["La", 4.012, 6.747, 19.672], ["La", 4.018, 0.963, 19.733], ["Al", 4.023, 3.865, 21.367], ["Al", -0.994, 6.746, 21.378], ["Al", 9.041, 0.957, 21.366], ["Al", 1.496, 5.313, 21.366], ["Al", -3.527, 8.209, 21.38], ["Al", 6.526, 2.421, 21.364], ["Al", 1.492, 2.404, 21.371], ["Al", 6.515, 5.292, 21.371], ["Al", 1.507, 8.19, 21.367]]}, "run_times": ["r²SCAN relaxation of a bulk crystal, in our DFT code (1 atoms): 5 s on 8 vCPUs (AMD EPYC).", "r²SCAN relaxation of a bulk crystal, in our DFT code (6 atoms): 5 s on 16 vCPUs (AMD EPYC).", "r²SCAN relaxation of the bulk crystals on their common plane lattice, in our DFT code (6 atoms): 40 s on 16 vCPUs (Intel Xeon).", "search for the stack's forms with the learned potentials PET-MAD-XS and PET-MAD, 4 runs (122 to 125 atoms): 653 to 1,104 s each on 16 vCPUs (AMD EPYC).", "r²SCAN relaxation of the stack, in our DFT code, 6 runs (122 to 125 atoms): 656 to 1,901 s each on 16 vCPUs (Intel Xeon).", "r²SCAN single point of a strained bulk crystal, in our DFT code (1 atoms): 33 s on 16 vCPUs (Intel Xeon).", "r²SCAN single point, in our DFT code, 2 runs (122 to 125 atoms): 1,127 to 1,155 s each on 32 vCPUs (AMD EPYC, Intel Xeon).", "r²SCAN relaxation of one of the parted halves, in our DFT code, 2 runs (45 to 80 atoms): 50 to 152 s each on 16 vCPUs (Intel Xeon, Intel Xeon 6975P-C).", "r²SCAN single point, in our DFT code, 2 runs (45 to 80 atoms): 388 to 1,421 s each on 16 vCPUs (Intel Xeon, Intel Xeon 6975P-C).", "PBEsol relaxation of a bulk crystal, in our DFT code (1 atoms): 5 s on 8 vCPUs (AMD EPYC).", "PBEsol relaxation of a bulk crystal, in our DFT code (6 atoms): 12 s on 16 vCPUs (AMD EPYC 9755).", "PBEsol single point, in our DFT code, 2 runs (45 to 80 atoms): 356 s each on 16 vCPUs (AMD EPYC, Intel Xeon Platinum 8375C).", "RPBE relaxation of a bulk crystal, in our DFT code (1 atoms): 5 s on 8 vCPUs (AMD EPYC).", "RPBE relaxation of a bulk crystal, in our DFT code (6 atoms): 20 s on 16 vCPUs (Intel Xeon).", "RPBE single point, in our DFT code, 2 runs (45 to 80 atoms): 258 to 684 s each on 16 vCPUs (Intel Xeon 6975P-C).", "PBEsol single point, in our DFT code (125 atoms): 368 s on 32 vCPUs (AMD EPYC).", "RPBE single point, in our DFT code (125 atoms): 1,088 s on 32 vCPUs (AMD EPYC 9755).", "r²SCAN transmission in our DFT code, 2 runs (247 to 250 atoms): 142 to 164 s each on one H100.", "PBEsol transmission in our DFT code (250 atoms): 120 s on one H100.", "LAK transmission in our DFT code (250 atoms): 198 s on one H100."]}